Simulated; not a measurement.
{"formula": "VAl3", "space_group": "I4/mmm", "property": "relaxed structure and ground state", "method": {"name": "r²SCAN+D3", "program": "dft", "in_general": "The crystal is relaxed with density functional theory in a plane-wave PAW code, using r²SCAN+D3, with spin. That is r²SCAN, a meta-GGA functional, with the D3(BJ) correction for dispersion forces. DFT starts from a learned potential's guess (PET-MAD or PET-OMat) where that lies near the starting structure, and from the starting structure too where the guess goes far. A few collinear magnetic orders are tried wherever a moment survives, and the relaxation keeps the starting symmetry unless such an order lowers it. All this is at 0 K, for perfectly ordered crystals, without zero-point energy, spin–orbit coupling or a Hubbard U. D3 adds an attraction between pairs of atoms, whose strength goes by their elements and their numbers of neighbours. It is used with Becke–Johnson damping and without its three-body term. D4 has one, but its pair terms differ too, since they depend on charges and have other fitted numbers. In the binding between layers, chains or molecules, that difference outweighed the triples in about half of 38 crystals that we compared. For some elements the pairs' strength can change abruptly with the number of neighbours, which put steps of up to 75 meV per atom in the energies of their measured crystals as we scaled the cells. Such steps turned up with Cr, Mn, Fe, Co, Ni, Ge, Mo, Tc, Ru, Pd, In, Sn, W, Re, Tl and Pb, though seldom with some of them."}, "structure": {"cell": {"a": 3.722, "c": 8.191}, "sites": [["V", "2a", 0, 0, 0], ["Al", "2b", 0, 0, 0.5], ["Al", "4d", 0, 0.5, 0.25]], "relaxed_in": "r²SCAN+D3", "starting_structure": "a calculated one from the Materials Project", "before_relaxation": {"space_group": "I4/mmm", "cell": {"a": 3.741, "c": 8.238}, "sites": [["V", "2a", 0, 0, 0], ["Al", "2b", 0, 0, 0.5], ["Al", "4d", 0, 0.5, 0.25]]}}, "values": {"volume_Å3_per_atom": 14.19, "density_g_per_cm3": 3.86, "formation_energy_eV_per_atom": -0.34, "band_gap_eV": 0.0, "magnetic_order": "none"}, "notes_on_the_results": {"notes": ["Relaxed VAl₃: space group I4/mmm, 4 atoms in the primitive cell, 14.19 Å³ per atom, 3.86 g/cm³", "Neighbours: V has 12 Al (4 at 2.63 and 8 at 2.77 Å) [cuboctahedron]. Al1 has 4 V at 2.63 Å and 8 Al at 2.77 Å [cuboctahedron]. Al2 has 8 Al (4 at 2.63 and 4 at 2.77 Å) and 4 V at 2.77 Å [cuboctahedron]. The shortest V–V distance is 3.72 Å.", "Formation energy: −0.340 eV per atom, from bcc V (space group Im-3m) and fcc Al (space group Fm-3m).", "Magnetism: no moments. No lower state came from starting with parallel or opposed spins.", "Band gap (r²SCAN+D3): none, as the valence and conduction bands overlap, by at least 0.14 eV. The density of states at the Fermi level, averaged over about 0.1 eV, is 0.17 per eV per atom."]}, "run_times": {"this_calculation": ["r²SCAN+D3 single point, 8 runs: from 3 s (4 atoms, 147 k-points, spin-polarised) to 6 s (8 atoms, 300 k-points, spin-polarised, light settings) on 4 vCPUs (AMD EPYC), summing to 32 s.", "r²SCAN+D3 relaxation (4 atoms, 600 k-points, 5 steps): 4 s on 4 vCPUs (AMD EPYC).", "r²SCAN+D3 relaxation (4 atoms, 3,888 k-points, 5 steps): 18 s on 16 vCPUs (Intel Xeon).", "r²SCAN+D3 single point with band energies, 3 runs (4 atoms, 864 k-points): from 3 s (bands at 17 k-points) to 5 s (bands at 336 k-points) on 4 vCPUs (AMD EPYC), summing to 11 s.", "r²SCAN+D3 single point with band energies (4 atoms, 864 k-points, bands at 1,223 k-points): 5 s on 16 vCPUs (AMD EPYC).", "s-dftd3, D3 dispersion energies at several volumes (4 atoms): 2 s on 4 vCPUs (AMD EPYC).", "Together these used 9.4 vCPU-minutes."]}}